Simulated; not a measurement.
{"formula": "Zr2TiPd3", "space_group": "Imma", "property": "magnetic ground state among collinear orders", "method": {"name": "r²SCAN", "program": "dft", "known_error": "On metals with no moment on V to Ni or in an f shell in our tests, it told rightly whether a magnet has a net moment or is an antiferromagnet in 4 of 7, gave moments to 7 of 18 that have no magnetic order, and made weak magnets' moments several times too large. Its competing phases and elements may have used any of our builds. Put on one zero, their energies agreed within 0.13 meV per atom in nine of ten, but about one magnetic run in fifty ended in another state."}, "notes": ["The moments are spins alone, and a site's is that within a sphere whose radius is about 0.4 of its atom's shortest bond.", "A label such as Zr1 counts that element's sites, in the structure's order."], "caution": "Some of these results are doubtful; see the notes after them.", "structure": {"cell": {"a": 4.49, "b": 7.09, "c": 13.156}, "sites": [["Zr", "4e", 0, 0.25, 0.1786], ["Zr", "4e", 0, 0.25, 0.4801], ["Ti", "4e", 0, 0.25, 0.8408], ["Pd", "4a", 0, 0, 0], ["Pd", "8h", 0, 0.0473, 0.6698]], "relaxed_in": "r²SCAN", "starting_structure": "a calculated one from the Alexandria database"}, "values": {"magnetic_order": "antiferromagnetic", "kind_of_order_is_decided_in_this_method": false, "net_moment_μB_per_formula_unit": 0.0, "site_moments_μB": {"Zr1": [0.23, -0.23], "Zr2": [0.18, -0.18]}, "list_of_orders": [{"order": "spins opposed in none of the Zr1–Zr1 pairs at 2.93 Å and all at 5.90 Å (0.3 μB on only half of the Zr)", "energy_meV_per_magnetic_atom": -1.5}, {"order": "the ground state's order (spins opposed in all of the Zr1–Zr1 pairs at 2.93 Å, all of the Zr2–Zr2 pairs at 3.56 Å and all of the Zr1–Zr1 pairs at 5.90 Å)", "energy_meV_per_magnetic_atom": -0.5}, {"order": "spins opposed in all of the Zr1–Zr1 pairs at 2.93 Å, half of the Zr2–Zr2 pairs at 3.56 Å and half of the Zr1–Zr1 pairs at 5.90 Å", "energy_meV_per_magnetic_atom": -0.3}, {"order": "parallel spins (0.2 μB on only half of the Zr)", "energy_meV_per_magnetic_atom": 0}]}, "ground_state": {"method": "r²SCAN", "program": "dft", "energy_above_hull_meV_per_atom": 81}, "notes_on_the_results": {"notes": ["By their coarse meshes of k-points, the list's energies can be several meV off.", "The magnetic order is undecided, since the lowest states are too close to rank with confidence. One of them has a net moment of 0.3 μB per formula unit, and the values are for another. Spins are opposed in all of the Zr1–Zr1 pairs at 2.93 Å and in none of the Zr1–Zr2 pairs at 3.07 Å. DFT often gives a metal weak moments that the real one lacks, so this one's may not be real.", "This is the lowest state found from ten collinear starts. The list's distances and energies, per Zr, are from rougher runs with fewer k-points, on the structure relaxed from parallel spins. With the two compared states relaxed and with the full k-points, this state lies 1.7 meV per Zr below parallel spins. The order that is lowest in the list ends 0.1 meV per Zr above this one. The list leaves out further states, from +0.6 up."]}}